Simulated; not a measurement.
{"material": "amorphous Hf₈₄Si₁₆ oxynitride with 33% N", "family": "amorphous high-κ oxides", "design": {"base": "Hf", "second": "Si", "second_percent": 16, "third": null, "third_percent": 0, "fourth": null, "fourth_percent": 0, "nitrogen": 33}, "nominal_atomic_percent": {"Hf": 30.92, "N": 20.85, "O": 42.34, "Si": 5.89}, "method": "One cell of this glass, which learned potentials quenched from the melt and DFT then relaxed. One cell's values scatter about the glass's. Springs kept the hot anions from pairing. So fast a quench leaves more disorder than a real glass has, and the composition may really crystallise or unmix. VASP then calculated the cells in r²SCAN+rVV10 at one k-point, without spin. A cell counts as relaxed if no force is over 0.15 eV/Å. A learned potential proposes how the ions follow a strain or a field, and directions in which it slides are pinned. That can leave one cell's modulus a fifth too high. The moduli are Voigt's averages, an upper bound. Neighbours are counted within 1.32 times the cation's usual distance to its three nearest anions, and their means are over the cations. The mean bond length averages each kind of bond's median. The formation energy is from the elements' crystals and molecules, whose runs had their own cutoff and k-meshes, with no correction. The electrons' responses are plain r²SCAN's. The spectrum is of independent electrons on a finer mesh, with the empty bands raised by HSE06's shift. Tauc's line is fitted where α is 30,000 to 200,000 per cm, and no gap is given where it ends well below the cells' lowest transitions. The index is at 633 nm, from ε∞ in a finite field, with that spectrum's dispersion.", "check_against_measurements": {"summary": "Against measurements on dense films and bulk glasses of oxides and oxynitrides, this method's mean error, and its root-mean-square error in a change, were: density 1% low and 5% (45 cases); Young's modulus 18% low and 21% (29 cases); index 1% high and 3% (34 cases); dielectric constant κ 3% low and 37% (76 cases); Tauc gap 13% low and 23% (31 cases, and 1 with no value). Over amorphous materials of all sorts, they were 1% high and 2% for 50 bond lengths, and 1% high and 13% for 53 coordination numbers. No formation energy or thermal conductivity was compared.", "properties": {"density": {"bar": "met", "least_change_taken_as_resolved": "12%"}, "Young's modulus": {"bar": "missed, with an error in a change of 21% (23% among films), against a bar of 11% and 64% for predicting no change", "least_change_taken_as_resolved": "26%"}, "refractive index": {"bar": "missed, with an error in a change of 4.1% among films, against a bar of 3.5% and 19% for predicting no change", "least_change_taken_as_resolved": "7%"}, "dielectric constant κ": {"bar": "missed, with an error in a change of 37% (45% among films), against a bar of 15% and 90% for predicting no change", "least_change_taken_as_resolved": "57%"}, "Tauc gap": {"bar": "missed, with an error in a change of 23%, against a bar of 9% and 39% for predicting no change", "least_change_taken_as_resolved": "26%"}, "mean bond length": {"bar": "missed, with an error in a change of 2.7% among films, against a bar of 2% and 22% for predicting no change", "least_change_taken_as_resolved": "4%"}, "mean coordination number": {"bar": "missed, with an error in a change of 13% (15% among films), against a bar of 10% and 69% for predicting no change", "least_change_taken_as_resolved": "17%"}}}, "atoms_in_the_cell": {"Hf": 30, "N": 20, "O": 42, "Si": 6}, "density_g_per_cm3": 8.776, "youngs_modulus_gpa": 174.831, "mean_coordination": 5.806, "mean_bond_length_angstrom": 2.087, "formation_energy_ev_per_atom": -2.913, "static_dielectric_constant": 18.386, "refractive_index": 2.231, "tauc_gap_ev": 3.81, "bulk_modulus_gpa": 140.007, "shear_modulus_gpa": 67.666, "electronic_dielectric_constant": 4.763, "hse06_gap_between_levels_at_gamma_ev": 3.802, "failures": [], "structure_from_the_learned_potential": {"cubic_cell_side_angstrom": 10.709, "positions_angstrom": {"Hf": [[6.396, 4.223, 9.159], [6.135, 5.79, 6.279], [0.981, 2.946, 6.345], [9.336, 0.779, 4.105], [8.625, 6.011, 4.017], [4.94, 9.03, 0.723], [8.413, 2.779, 6.513], [6.259, 9.194, 6.133], [7.247, 6.154, 0.978], [5.201, 0.505, 2.861], [4.975, 7.161, 8.957], [3.81, 4.071, 0.783], [1.701, 7.129, 10.699], [2.203, 10.565, 1.458], [6.522, 3.435, 3.381], [0.803, 7.974, 4.078], [10.602, 5.876, 7.408], [4.245, 6.509, 2.734], [9.232, 8.728, 6.349], [9.88, 4.099, 9.99], [2.72, 2.083, 3.905], [1.255, 10.317, 6.625], [2.719, 5.026, 8.536], [9.179, 8.454, 9.343], [10.108, 8.608, 1.449], [7.938, 0.787, 0.94], [10.146, 0.742, 9.122], [3.197, 6.795, 5.791], [1.393, 5.007, 2.771], [7.394, 8.942, 3.234]], "N": [[5.062, 9.316, 9.259], [10.196, 4.734, 3.69], [2.887, 5.806, 1.229], [7.555, 9.27, 7.868], [3.825, 1.155, 9.06], [6.566, 9.972, 1.69], [0.21, 8.403, 10.324], [0.744, 0.854, 0.335], [9.956, 3.996, 7.293], [0.055, 3.763, 1.208], [0.711, 5.528, 9.321], [7.994, 4.628, 2.376], [9.314, 2.025, 2.331], [10.33, 9.685, 7.806], [4.237, 0.562, 0.951], [1.087, 1.449, 8.106], [2.361, 6.517, 3.889], [5.602, 7.129, 0.234], [6.568, 0.762, 9.892], [8.013, 4.826, 10.208]], "O": [[9.204, 2.212, 10.229], [6.954, 6.993, 2.886], [9.144, 7.14, 7.843], [9.33, 7.858, 3.323], [6.559, 6.13, 8.244], [10.153, 1.922, 5.51], [7.732, 2.042, 4.629], [2.007, 1.231, 5.611], [6.582, 1.918, 2.068], [3.241, 0.206, 3.275], [1.801, 3.73, 4.685], [1.993, 8.473, 5.661], [2.701, 3.384, 2.28], [8.938, 10.211, 10.395], [2.503, 3.318, 9.938], [0.995, 9.314, 2.571], [1.77, 5.658, 6.733], [7.301, 4.709, 4.986], [2.848, 9.744, 7.629], [5.461, 0.032, 7.32], [7.388, 7.439, 5.576], [4.539, 5.054, 9.617], [4.912, 7.856, 6.713], [8.491, 7.634, 0.502], [2.966, 7.051, 9.024], [6.702, 3.718, 7.273], [10.214, 7.014, 5.526], [10.609, 9.799, 5.05], [1.039, 1.451, 2.832], [5.298, 4.695, 2.143], [8.676, 1.385, 7.768], [4.252, 5.515, 7.128], [5.33, 2.93, 10.509], [0.499, 6.839, 1.84], [2.824, 8.891, 0.454], [4.852, 6.113, 4.68], [2.746, 3.237, 7.493], [4.402, 8.408, 2.548], [8.977, 10.194, 2.431], [5.762, 9.807, 4.297], [4.799, 2.321, 3.916], [8.106, 9.935, 5.051]], "Si": [[6.505, 10.258, 8.722], [2.494, 2.149, 8.752], [4.097, 10.38, 8.304], [9.475, 3.799, 2.435], [5.002, 1.327, 10.343], [0.186, 1.969, 1.487]]}}, "structure_relaxed_by_dft": {"cubic_cell_side_angstrom": 10.701, "positions_angstrom": {"Hf": [[6.386, 4.228, 9.145], [6.123, 5.802, 6.27], [0.987, 2.967, 6.332], [9.34, 0.771, 4.11], [8.606, 6.011, 4.018], [4.942, 9.015, 0.71], [8.405, 2.741, 6.525], [6.256, 9.207, 6.123], [7.218, 6.132, 0.987], [5.208, 0.518, 2.852], [4.947, 7.155, 8.918], [3.815, 4.074, 0.782], [1.692, 7.142, 0.004], [2.203, 10.567, 1.457], [6.526, 3.43, 3.381], [0.797, 7.959, 4.041], [10.587, 5.857, 7.395], [4.257, 6.515, 2.742], [9.23, 8.714, 6.329], [9.871, 4.067, 9.965], [2.735, 2.082, 3.904], [1.253, 10.315, 6.593], [2.708, 5.017, 8.546], [9.145, 8.394, 9.34], [10.076, 8.64, 1.44], [7.957, 0.807, 0.927], [10.144, 0.684, 9.117], [3.177, 6.797, 5.798], [1.412, 4.975, 2.797], [7.376, 8.93, 3.23]], "N": [[5.061, 9.307, 9.241], [10.198, 4.747, 3.698], [2.894, 5.808, 1.239], [7.556, 9.248, 7.871], [3.824, 1.153, 9.055], [6.562, 9.966, 1.692], [0.201, 8.419, 10.315], [0.722, 0.853, 0.335], [9.953, 3.957, 7.332], [0.065, 3.769, 1.205], [0.7, 5.523, 9.312], [8.002, 4.634, 2.379], [9.318, 2.039, 2.337], [10.334, 9.651, 7.793], [4.24, 0.574, 0.953], [1.078, 1.431, 8.094], [2.369, 6.513, 3.893], [5.587, 7.116, 0.219], [6.571, 0.77, 9.885], [8.014, 4.82, 10.195]], "O": [[9.182, 2.179, 10.214], [6.909, 6.981, 2.888], [9.126, 7.124, 7.809], [9.304, 7.853, 3.315], [6.547, 6.125, 8.235], [10.159, 1.908, 5.527], [7.738, 2.036, 4.624], [2.018, 1.25, 5.605], [6.599, 1.917, 2.064], [3.247, 0.213, 3.272], [1.815, 3.742, 4.66], [1.981, 8.465, 5.643], [2.71, 3.363, 2.268], [8.92, 10.16, 10.407], [2.496, 3.308, 9.939], [0.976, 9.339, 2.567], [1.758, 5.623, 6.722], [7.284, 4.71, 4.981], [2.856, 9.745, 7.593], [5.466, 0.042, 7.312], [7.377, 7.448, 5.572], [4.525, 5.053, 9.609], [4.915, 7.854, 6.699], [8.482, 7.606, 0.518], [2.939, 7.045, 9.022], [6.716, 3.695, 7.281], [10.215, 7.005, 5.507], [10.596, 9.797, 5.039], [1.053, 1.456, 2.825], [5.312, 4.7, 2.13], [8.646, 1.339, 7.775], [4.246, 5.538, 7.151], [5.333, 2.939, 10.5], [0.522, 6.884, 1.869], [2.825, 8.896, 0.46], [4.839, 6.108, 4.692], [2.729, 3.229, 7.494], [4.402, 8.42, 2.553], [8.951, 10.204, 2.442], [5.769, 9.823, 4.288], [4.806, 2.339, 3.912], [8.095, 9.936, 5.054]], "Si": [[6.518, 10.259, 8.713], [2.48, 2.132, 8.75], [4.097, 10.372, 8.292], [9.485, 3.811, 2.436], [5.009, 1.332, 10.335], [0.189, 1.982, 1.489]]}}, "run_times": ["melt and quench on the learned potential PET-MAD-S 1.6 (with VASP's single points, to correct its pressure), 6 runs (98 to 103 atoms): 6,963 to 7,642 s each on 4 vCPUs (AMD EPYC).", "r²SCAN+rVV10 relaxation in VASP, 6 runs (98 to 103 atoms): 428 to 1,447 s each on 16 vCPUs (AMD EPYC).", "r²SCAN response to a field in VASP, 4 runs (98 to 103 atoms): 1,510 to 2,138 s each on 16 vCPUs (AMD EPYC).", "r²SCAN+rVV10 force constants in VASP, 4 runs (98 to 103 atoms): 530 to 796 s each on 16 vCPUs (AMD EPYC).", "r²SCAN+rVV10 elastic constants in VASP, 5 runs (98 to 103 atoms): 867 to 1,085 s each on 16 vCPUs (AMD EPYC).", "HSE06 levels in VASP, 4 runs (98 to 103 atoms): 226 to 596 s each on 16 vCPUs (AMD EPYC).", "r²SCAN optical spectrum in VASP, 4 runs (98 to 103 atoms): 541 to 882 s each on 16 vCPUs (AMD EPYC).", "r²SCAN+rVV10 elastic constants in VASP, with no result: 1,143 s on 16 vCPUs (AMD EPYC)."]}